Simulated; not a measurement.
{"series": "Core levels of the products of the adsorption of the hydrogen halides on hydroxylated monoclinic HfO₂(-111), with 2.3 terminal OH, 2.3 bridging OH and 2.3 H₂O per nm²", "what_changes": "the halogen", "about": "These values are gathered from the members' own records, and the series may have further members that aren't given here. A pair of members is compared in the methods that have both. The methods disagree on it if two put it in opposite orders, each by more than any stated margin, and it's otherwise too close to tell if one is within that margin. Signs are counted likewise. A percentage is null where the mean size is within the margin. Agreement between methods doesn't show that they're right.", "quantities": [{"quantity": "shift of the named atom's line from the free molecule's, in eV", "methods_and_checks": ["Plane-wave PAW DFT in VASP 6.6.1, as the difference of total energies with and without a core hole, corrected on a surface for the hole's periodic images. Each functional takes the same structure, which r²SCAN+rVV10 in our DFT code relaxed, mostly from a learned potential's proposal. Each element's binding energies are tied to one measured line, so the functionals' agreement on their size shows little, and it's their changes between members that test them. The runs have a frozen core, and on our test molecules r²SCAN's 2p shifts of Al, Si, P and S were on average 6 to 7% larger than all-electron PySCF's, by up to 0.6 eV, and some metals' were off by as large a share or more. A small shift whose initial- and final-state parts nearly cancel can be off by a larger one. A member with unlike atoms of an element gives the sort that its note names. Unless the quantity names an element, that atom can be of another element from one member to the next, as the one that binds comes first. Outside metals each face has its own zero, its vacuum level, so a change of binding energy between faces includes that of their potentials, and spectra wouldn't show it as it stands. Members can differ in their site and coverage, and their own records have the known errors."], "members": [{"member": "HF", "note": "1s of F, bonded to Hf of the surface; counted from free HF's F bonded to H; its sort is unchecked against measurements", "r²SCAN": -4.86, "HSE06": -4.95, "PBEsol": -4.85}, {"member": "HCl", "note": "2p3/2 of Cl, bonded to Hf of the surface; counted from free HCl's Cl bonded to H; its sort is unchecked against measurements", "r²SCAN": -4.02, "HSE06": -4.03, "PBEsol": -3.96}, {"member": "HBr", "note": "3d5/2 of Br, bonded to Hf of the surface; counted from free HBr's Br bonded to H; its sort is unchecked against measurements", "r²SCAN": -4.06, "HSE06": -4.06, "PBEsol": -3.98}], "agreement": {"margin": 0.1, "all methods": {"on_each_member's_sign": {"agree": 3, "disagree": 0}, "on_each_pair's_order": {"agree": 2, "disagree": 0, "too_close_to_tell": 1}}, "HSE06 against r²SCAN": {"on_each_member's_sign": {"agree": 3, "disagree": 0}, "on_each_pair's_order": {"agree": 2, "disagree": 0, "too_close_to_tell": 1}, "mean_difference": -0.0333, "mean_absolute_difference_as_percent_of_the_mean_size": 0.8, "mean_absolute_difference_in_changes_between_members_as_percent_of_their_mean_size": 10.7}, "PBEsol against r²SCAN": {"on_each_member's_sign": {"agree": 3, "disagree": 0}, "on_each_pair's_order": {"agree": 2, "disagree": 0, "too_close_to_tell": 1}, "mean_difference": 0.05, "mean_absolute_difference_as_percent_of_the_mean_size": 1.2, "mean_absolute_difference_in_changes_between_members_as_percent_of_their_mean_size": 8.3}}}, {"quantity": "shift from the substrate's own line, of a surface atom that the species has changed, in eV", "methods_and_checks": ["Plane-wave PAW DFT in VASP 6.6.1, as the difference of total energies with and without a core hole, corrected on a surface for the hole's periodic images. Each functional takes the same structure, which r²SCAN+rVV10 in our DFT code relaxed, mostly from a learned potential's proposal. Each element's binding energies are tied to one measured line, so the functionals' agreement on their size shows little, and it's their changes between members that test them. The runs have a frozen core, and on our test molecules r²SCAN's 2p shifts of Al, Si, P and S were on average 6 to 7% larger than all-electron PySCF's, by up to 0.6 eV, and some metals' were off by as large a share or more. A small shift whose initial- and final-state parts nearly cancel can be off by a larger one. A member with unlike atoms of an element gives the sort that its note names. Unless the quantity names an element, that atom can be of another element from one member to the next, as the one that binds comes first. Outside metals each face has its own zero, its vacuum level, so a change of binding energy between faces includes that of their potentials, and spectra wouldn't show it as it stands. Members can differ in their site and coverage, and their own records have the known errors."], "members": [{"member": "HF", "note": "4f7/2 of surface Hf bonded to 6 O, and to F of the species; its sort is unchecked against measurements", "r²SCAN": 0.21, "HSE06": 0.23, "PBEsol": 0.2}, {"member": "HCl", "note": "4f7/2 of surface Hf bonded to 6 O, and to Cl of the species; its sort is unchecked against measurements", "r²SCAN": 0.23, "HSE06": 0.25, "PBEsol": 0.22}, {"member": "HBr", "note": "4f7/2 of surface Hf bonded to 6 O, and to Br of the species; its sort is unchecked against measurements", "r²SCAN": 0.17, "HSE06": 0.18, "PBEsol": 0.16}], "agreement": {"margin": 0.1, "all methods": {"on_each_member's_sign": {"agree": 3, "disagree": 0}, "on_each_pair's_order": {"agree": 0, "disagree": 0, "too_close_to_tell": 3}}, "HSE06 against r²SCAN": {"on_each_member's_sign": {"agree": 3, "disagree": 0}, "on_each_pair's_order": {"agree": 0, "disagree": 0, "too_close_to_tell": 3}, "mean_difference": 0.0167, "mean_absolute_difference_as_percent_of_the_mean_size": 8.2, "mean_absolute_difference_in_changes_between_members_as_percent_of_their_mean_size": null}, "PBEsol against r²SCAN": {"on_each_member's_sign": {"agree": 3, "disagree": 0}, "on_each_pair's_order": {"agree": 0, "disagree": 0, "too_close_to_tell": 3}, "mean_difference": -0.01, "mean_absolute_difference_as_percent_of_the_mean_size": 4.9, "mean_absolute_difference_in_changes_between_members_as_percent_of_their_mean_size": null}}}]}